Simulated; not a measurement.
{"material": "amorphous Sn₇₈Al₂₂ oxide", "family": "amorphous oxide semiconductors", "design": {"base": "Sn", "second": "Al", "second_percent": 22, "third": null, "third_percent": 0, "fourth": null, "fourth_percent": 0}, "nominal_atomic_percent": {"Al": 7.61, "O": 65.4, "Sn": 26.99}, "method": "One cell of this glass, which learned potentials quenched from the melt and DFT then relaxed. One cell's values scatter about the glass's. Springs kept the hot anions from pairing. So fast a quench leaves more disorder than a real glass has, and the composition may really crystallise or unmix. VASP then calculated the cells in r²SCAN+rVV10 at one k-point, without spin. A cell counts as relaxed if no force is over 0.15 eV/Å. A learned potential proposes how the ions follow a strain or a field, and directions in which it slides are pinned. That can leave one cell's modulus a fifth too high. The moduli are Voigt's averages, an upper bound. Neighbours are counted within 1.32 times the cation's usual distance to its three nearest anions, and their means are over the cations. The mean bond length averages each kind of bond's median. The formation energy is from the elements' crystals and molecules, whose runs had their own cutoff and k-meshes, with no correction. The electrons' responses are plain r²SCAN's. ε∞ is from our DFT code, by perturbation theory on a 3×3×3 mesh, with the cells as VASP had relaxed them. The ions' part of κ is VASP's, with Born charges from a finite field at one k-point. The spectrum is VASP's, of independent electrons on a 3×3×3 mesh, with the empty bands raised by HSE06's shift. Tauc's line is fitted where α is 30,000 to 200,000 per cm, and no gap is given where it ends well below the cells' lowest transitions. The index is at 633 nm, from our DFT code's ε∞, with that spectrum's dispersion.", "check_against_measurements": {"summary": "Against measurements on dense films and bulk glasses of oxides and oxynitrides, this method's mean error, and its root-mean-square error in a change, were: density 1% low and 5% (45 cases); Young's modulus 18% low and 21% (29 cases); index 1% high and 3% (34 cases); dielectric constant κ 3% low and 37% (76 cases); Tauc gap 13% low and 23% (31 cases, and 1 with no value). Over amorphous materials of all sorts, they were 1% high and 2% for 50 bond lengths, and 1% high and 13% for 53 coordination numbers. No formation energy or thermal conductivity was compared. Those cases had ε∞ from VASP's finite field at one k-point, so the index and κ with our DFT code's ε∞ haven't been compared with measurements.", "properties": {"density": {"bar": "met", "least_change_taken_as_resolved": "12%"}, "Young's modulus": {"bar": "missed, with an error in a change of 21% (23% among films), against a bar of 11% and 64% for predicting no change", "least_change_taken_as_resolved": "26%"}, "refractive index": {"bar": "missed, with an error in a change of 4.1% among films, against a bar of 3.5% and 19% for predicting no change", "least_change_taken_as_resolved": "7%"}, "dielectric constant κ": {"bar": "missed, with an error in a change of 37% (45% among films), against a bar of 15% and 90% for predicting no change", "least_change_taken_as_resolved": "57%"}, "mean bond length": {"bar": "missed, with an error in a change of 2.7% among films, against a bar of 2% and 22% for predicting no change", "least_change_taken_as_resolved": "4%"}, "mean coordination number": {"bar": "missed, with an error in a change of 13% (15% among films), against a bar of 10% and 69% for predicting no change", "least_change_taken_as_resolved": "17%"}}}, "atoms_in_the_cell": {"Al": 8, "O": 68, "Sn": 28}, "density_g_per_cm3": 5.965, "youngs_modulus_gpa": 105.64, "mean_coordination": 5.75, "mean_bond_length_angstrom": 2.02, "formation_energy_ev_per_atom": -1.986, "static_dielectric_constant": 17.054, "refractive_index": 2.061, "tauc_gap_ev": 2.48, "bulk_modulus_gpa": 104.707, "shear_modulus_gpa": 39.659, "electronic_dielectric_constant": 4.051, "hse06_gap_between_levels_at_gamma_ev": 2.178, "failures": [], "structure_from_the_learned_potential": {"cubic_cell_side_angstrom": 10.893, "positions_angstrom": {"Al": [[7.595, 2.253, 1.437], [10.402, 2.613, 0.534], [8.047, 4.78, 10.179], [9.973, 1.01, 3.317], [4.754, 3.434, 1.909], [0.45, 3.066, 5.628], [9.298, 1.315, 6.215], [2.421, 1.262, 4.009]], "O": [[10.132, 10.029, 10.095], [7.848, 3.802, 2.233], [5.806, 6.544, 3.596], [1.989, 8.72, 5.579], [4.167, 1.164, 9.651], [9.92, 10.245, 2.465], [5.861, 1.855, 1.611], [8.991, 5.074, 8.63], [9.687, 4.266, 0.108], [4.506, 8.221, 5.431], [0.35, 4.815, 4.603], [5.345, 3.51, 3.699], [4.098, 6.603, 7.723], [10.703, 9.189, 7.056], [2.312, 8.509, 2.011], [9.869, 6.532, 6.581], [10.422, 2.645, 2.377], [0.161, 1.461, 6.733], [10.85, 8.388, 4.228], [7.559, 1.749, 6.118], [7.404, 8.225, 2.455], [10.096, 2.185, 9.535], [10.883, 7.109, 9.497], [0.739, 0.649, 4.021], [8.754, 0.193, 7.617], [5.388, 7.577, 0.511], [3.896, 3.159, 0.233], [5.028, 9.089, 3.026], [3.383, 1.856, 2.472], [1.054, 0.654, 1.098], [4.664, 10.38, 7.374], [4.508, 4.433, 8.938], [8.119, 8.27, 8.025], [5.202, 2.094, 7.502], [0.014, 3.868, 7.158], [3.174, 6.427, 10.638], [1.778, 0.981, 9.125], [3.306, 4.54, 2.234], [3.939, 10.523, 0.833], [9.806, 2.528, 4.851], [7.654, 4.12, 4.864], [1.581, 4.655, 9.127], [8.142, 6.246, 0.386], [2.257, 6.662, 4.097], [9.583, 10.737, 5.203], [8.152, 1.338, 3.064], [10.289, 8.028, 1.299], [2.543, 2.922, 7.408], [5.621, 4.875, 1.1], [7.137, 3.252, 10.4], [1.72, 9.133, 10.561], [8.271, 8.077, 4.868], [0.992, 5.484, 1.463], [1.295, 2.922, 0.081], [6.495, 6.365, 6.232], [3.862, 4.818, 5.51], [6.876, 0.822, 9.241], [1.953, 2.894, 4.64], [2.161, 9.606, 7.946], [3.074, 10.557, 3.616], [6.753, 5.81, 9.166], [8.896, 1.425, 0.586], [6.862, 9.828, 5.986], [9.415, 6.061, 2.876], [1.598, 6.153, 6.916], [2.571, 0.634, 5.899], [5.574, 0.747, 4.328], [4.371, 8.449, 9.327]], "Sn": [[6.862, 2.234, 4.278], [6.592, 6.484, 1.688], [3.566, 8.555, 0.338], [8.851, 0.603, 9.636], [2.733, 1.326, 0.252], [2.376, 4.676, 0.319], [9.366, 4.117, 3.482], [5.826, 5.066, 4.903], [2.404, 4.697, 3.926], [4.944, 6.436, 9.644], [7.906, 6.392, 7.571], [0.003, 5.649, 8.143], [6.304, 8.423, 4.464], [6.443, 0.469, 7.262], [10.124, 6.087, 0.9], [0.844, 2.644, 8.574], [0.845, 10.45, 5.766], [3.341, 0.982, 7.739], [8.763, 9.275, 6.454], [4.761, 0.254, 2.586], [3.74, 8.563, 7.325], [0.583, 9.661, 1.266], [5.442, 2.685, 9.542], [0.526, 8.992, 8.965], [3.134, 8.581, 3.88], [9.275, 8.332, 3.056], [0.597, 6.892, 5.304], [3.163, 4.843, 7.459]]}}, "structure_relaxed_by_dft": {"cubic_cell_side_angstrom": 10.881, "positions_angstrom": {"Al": [[7.571, 2.282, 1.381], [10.377, 2.624, 0.51], [8.039, 4.761, 10.151], [9.953, 1.028, 3.283], [4.728, 3.425, 1.908], [0.424, 3.077, 5.606], [9.271, 1.324, 6.191], [2.417, 1.272, 4.018]], "O": [[10.104, 10.024, 10.063], [7.82, 3.805, 2.248], [5.785, 6.531, 3.595], [1.953, 8.716, 5.562], [4.142, 1.135, 9.634], [9.914, 10.239, 2.465], [5.847, 1.863, 1.61], [8.992, 5.062, 8.607], [9.667, 4.266, 0.093], [4.5, 8.192, 5.461], [0.337, 4.832, 4.585], [5.337, 3.538, 3.682], [4.124, 6.563, 7.759], [10.69, 9.208, 7.07], [2.344, 8.478, 2.033], [9.873, 6.563, 6.578], [10.4, 2.661, 2.35], [0.142, 1.476, 6.711], [10.851, 8.37, 4.178], [7.543, 1.773, 6.087], [7.391, 8.21, 2.444], [10.063, 2.188, 9.498], [10.864, 7.095, 9.508], [0.728, 0.674, 4.001], [8.721, 0.207, 7.598], [5.388, 7.544, 0.552], [3.876, 3.128, 0.245], [5.05, 9.101, 3.065], [3.383, 1.861, 2.498], [1.069, 0.631, 1.106], [4.666, 10.361, 7.361], [4.511, 4.39, 8.957], [8.08, 8.27, 8.027], [5.184, 2.096, 7.484], [0.033, 3.877, 7.143], [3.157, 6.414, 10.632], [1.746, 0.93, 9.09], [3.282, 4.533, 2.229], [3.954, 10.507, 0.847], [9.78, 2.533, 4.818], [7.646, 4.156, 4.871], [1.585, 4.652, 9.12], [8.126, 6.239, 0.355], [2.29, 6.653, 4.106], [9.566, 10.727, 5.192], [8.133, 1.333, 3.035], [10.287, 8.037, 1.279], [2.552, 2.904, 7.427], [5.594, 4.871, 1.065], [7.136, 3.229, 10.422], [1.729, 9.112, 10.579], [8.284, 8.073, 4.859], [0.966, 5.464, 1.451], [1.276, 2.898, 0.056], [6.503, 6.415, 6.203], [3.864, 4.8, 5.529], [6.851, 0.842, 9.214], [1.945, 2.902, 4.655], [2.191, 9.53, 7.964], [3.057, 10.544, 3.612], [6.75, 5.765, 9.133], [8.89, 1.426, 0.577], [6.858, 9.826, 5.962], [9.38, 6.07, 2.824], [1.617, 6.152, 6.915], [2.548, 0.629, 5.891], [5.55, 0.799, 4.348], [4.432, 8.427, 9.344]], "Sn": [[6.865, 2.266, 4.236], [6.609, 6.447, 1.701], [3.589, 8.539, 0.342], [8.827, 0.6, 9.618], [2.724, 1.303, 0.244], [2.361, 4.658, 0.319], [9.367, 4.142, 3.462], [5.813, 5.069, 4.921], [2.409, 4.695, 3.935], [4.956, 6.375, 9.695], [7.908, 6.39, 7.559], [0.016, 5.648, 8.132], [6.305, 8.387, 4.492], [6.425, 0.488, 7.217], [10.12, 6.113, 0.834], [0.841, 2.62, 8.554], [0.816, 10.444, 5.731], [3.327, 0.96, 7.721], [8.755, 9.27, 6.457], [4.754, 0.261, 2.609], [3.789, 8.525, 7.371], [0.641, 9.626, 1.34], [5.438, 2.644, 9.543], [0.534, 8.995, 8.98], [3.153, 8.573, 3.908], [9.257, 8.324, 3.033], [0.625, 6.916, 5.304], [3.164, 4.825, 7.481]]}}, "run_times": ["melt and quench on the learned potential PET-MAD-S 1.6, 6 runs (101 to 104 atoms): 5,962 to 11,098 s each on 4 vCPUs (AMD EPYC).", "r²SCAN response to a field in our DFT code, 4 runs (101 to 104 atoms): 27 to 30 s each on one H100."]}